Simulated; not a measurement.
{"material": "amorphous Hf₆₈Al₁₉Si₁₃ oxide", "family": "amorphous high-κ oxides", "design": {"base": "Hf", "second": "Al", "second_percent": 19, "third": "Si", "third_percent": 13, "fourth": null, "fourth_percent": 0, "nitrogen": 0}, "nominal_atomic_percent": {"Al": 6.54, "Hf": 23.41, "O": 65.58, "Si": 4.48}, "method": "One cell of this glass, which learned potentials quenched from the melt and DFT then relaxed. One cell's values scatter about the glass's. Springs kept the hot anions from pairing. So fast a quench leaves more disorder than a real glass has, and the composition may really crystallise or unmix. VASP then calculated the cells in r²SCAN+rVV10 at one k-point, without spin. A cell counts as relaxed if no force is over 0.15 eV/Å. A learned potential proposes how the ions follow a strain or a field, and directions in which it slides are pinned. That can leave one cell's modulus a fifth too high. The moduli are Voigt's averages, an upper bound. Neighbours are counted within 1.32 times the cation's usual distance to its three nearest anions, and their means are over the cations. The mean bond length averages each kind of bond's median. The formation energy is from the elements' crystals and molecules, whose runs had their own cutoff and k-meshes, with no correction. The electrons' responses are plain r²SCAN's. The spectrum is of independent electrons on a finer mesh, with the empty bands raised by HSE06's shift. Tauc's line is fitted where α is 30,000 to 200,000 per cm, and no gap is given where it ends well below the cells' lowest transitions. The index is at 633 nm, from ε∞ in a finite field, with that spectrum's dispersion.", "check_against_measurements": {"summary": "Against measurements on dense films and bulk glasses of oxides and oxynitrides, this method's mean error, and its root-mean-square error in a change, were: density 1% low and 5% (45 cases); Young's modulus 18% low and 21% (29 cases); index 1% high and 3% (34 cases); dielectric constant κ 3% low and 37% (76 cases); Tauc gap 13% low and 23% (31 cases, and 1 with no value). Over amorphous materials of all sorts, they were 1% high and 2% for 50 bond lengths, and 1% high and 13% for 53 coordination numbers. No formation energy or thermal conductivity was compared.", "properties": {"density": {"bar": "met", "least_change_taken_as_resolved": "12%"}, "Young's modulus": {"bar": "missed, with an error in a change of 21% (23% among films), against a bar of 11% and 64% for predicting no change", "least_change_taken_as_resolved": "26%"}, "refractive index": {"bar": "missed, with an error in a change of 4.1% among films, against a bar of 3.5% and 19% for predicting no change", "least_change_taken_as_resolved": "7%"}, "dielectric constant κ": {"bar": "missed, with an error in a change of 37% (45% among films), against a bar of 15% and 90% for predicting no change", "least_change_taken_as_resolved": "57%"}, "Tauc gap": {"bar": "missed, with an error in a change of 23%, against a bar of 9% and 39% for predicting no change", "least_change_taken_as_resolved": "26%"}, "mean bond length": {"bar": "missed, with an error in a change of 2.7% among films, against a bar of 2% and 22% for predicting no change", "least_change_taken_as_resolved": "4%"}, "mean coordination number": {"bar": "missed, with an error in a change of 13% (15% among films), against a bar of 10% and 69% for predicting no change", "least_change_taken_as_resolved": "17%"}}}, "atoms_in_the_cell": {"Al": 6, "Hf": 23, "O": 63, "Si": 4}, "density_g_per_cm3": 7.617, "youngs_modulus_gpa": 144.815, "mean_coordination": 5.667, "mean_bond_length_angstrom": 2.014, "formation_energy_ev_per_atom": -3.523, "static_dielectric_constant": 15.895, "refractive_index": 1.953, "tauc_gap_ev": 5.818, "bulk_modulus_gpa": 117.438, "shear_modulus_gpa": 55.936, "electronic_dielectric_constant": 3.721, "hse06_gap_between_levels_at_gamma_ev": 5.563, "failures": [], "structure_from_the_learned_potential": {"cubic_cell_side_angstrom": 10.584, "positions_angstrom": {"Al": [[3.638, 8.864, 2.603], [0.168, 0.842, 0.142], [1.752, 4.9, 1.565], [2.914, 4.604, 9.481], [5.97, 9.093, 4.946], [3.361, 1.137, 9.32]], "Hf": [[8.578, 10.098, 2.888], [10.524, 9.92, 6.247], [0.946, 8.137, 3.703], [9.964, 5.18, 9.301], [5.12, 4.28, 1.58], [3.148, 0.624, 4.938], [5.566, 10.271, 7.696], [6.525, 2.579, 3.935], [8.404, 2.437, 7.331], [6.356, 4.907, 9.373], [7.587, 7.58, 7.814], [1.049, 2.208, 7.84], [8.379, 10.31, 9.323], [10.423, 2.149, 3.213], [3.006, 1.761, 1.99], [8.591, 7.175, 4.595], [0.756, 8.221, 0.501], [4.054, 2.997, 6.932], [4.611, 6.536, 7.023], [8.185, 2.494, 0.65], [9.533, 5.799, 1.804], [5.675, 0.148, 1.444], [6.175, 7.471, 1.833]], "O": [[7.891, 6.574, 2.779], [9.391, 1.555, 9.744], [2.923, 2.928, 8.89], [3.875, 0.018, 3.022], [6.47, 5.977, 0.617], [7.567, 3.408, 8.775], [8.195, 5.977, 8.848], [4.73, 8.859, 1.185], [1.069, 6.594, 1.825], [6.801, 0.579, 3.154], [1.4, 4.891, 10.345], [0.331, 4.229, 2.446], [10.186, 8.199, 5.276], [4.399, 6.14, 2.369], [2.919, 5.65, 7.966], [5.273, 8.313, 3.582], [3.686, 10.01, 8.66], [2.082, 8.129, 9.657], [9.851, 6.838, 0.112], [3.937, 0.887, 0.374], [7.27, 9.154, 1.554], [6.728, 9.17, 9.02], [1.61, 9.762, 4.868], [1.89, 9.079, 2.004], [8.394, 2.844, 2.742], [5.835, 6.749, 8.554], [7.041, 0.773, 0.103], [9.03, 9.089, 7.708], [4.822, 1.536, 8.124], [1.99, 1.803, 3.775], [0.1, 3.524, 4.763], [10.102, 1.179, 6.992], [2.911, 7.617, 3.785], [4.983, 10.371, 5.695], [7.517, 2.761, 5.652], [2.508, 1.333, 6.697], [1.235, 9.52, 7.609], [3.088, 3.716, 1.492], [9.2, 4.298, 0.462], [6.478, 3.444, 0.404], [4.332, 5.829, 5.162], [2.332, 5.063, 3.476], [5.223, 4.487, 7.513], [0.416, 6.056, 7.863], [7.802, 6.46, 6.16], [7.706, 9.0, 4.532], [10.236, 6.097, 3.84], [4.577, 2.34, 5.13], [9.897, 8.525, 2.557], [5.978, 8.312, 6.576], [3.305, 8.011, 7.165], [5.073, 2.211, 2.265], [4.435, 4.883, 10.197], [10.143, 3.55, 8.071], [1.053, 1.72, 1.415], [7.413, 0.696, 7.754], [1.49, 1.017, 9.453], [9.818, 0.489, 4.27], [9.396, 0.882, 1.626], [1.364, 5.882, 5.489], [6.101, 4.35, 3.313], [10.173, 9.734, 10.384], [1.952, 3.79, 6.76]], "Si": [[2.536, 8.868, 8.287], [1.581, 5.385, 7.003], [3.589, 6.128, 3.788], [0.774, 4.88, 4.21]]}}, "structure_relaxed_by_dft": {"cubic_cell_side_angstrom": 10.551, "positions_angstrom": {"Al": [[3.629, 8.831, 2.6], [0.176, 0.844, 0.128], [1.737, 4.873, 1.557], [2.908, 4.605, 9.447], [5.968, 9.088, 4.925], [3.359, 1.15, 9.274]], "Hf": [[8.552, 10.046, 2.867], [10.456, 9.873, 6.228], [0.942, 8.09, 3.719], [9.934, 5.162, 9.272], [5.099, 4.259, 1.569], [3.132, 0.605, 4.927], [5.553, 10.251, 7.674], [6.499, 2.568, 3.919], [8.398, 2.428, 7.311], [6.343, 4.889, 9.341], [7.549, 7.563, 7.812], [1.054, 2.204, 7.8], [8.346, 10.274, 9.326], [10.394, 2.124, 3.196], [2.997, 1.746, 1.982], [8.54, 7.116, 4.608], [0.757, 8.194, 0.522], [4.044, 3.011, 6.889], [4.619, 6.522, 6.998], [8.155, 2.497, 0.619], [9.481, 5.79, 1.805], [5.651, 0.145, 1.442], [6.148, 7.444, 1.812]], "O": [[7.848, 6.59, 2.777], [9.37, 1.549, 9.693], [2.91, 2.932, 8.849], [3.868, 0.022, 3.013], [6.479, 5.934, 0.625], [7.609, 3.408, 8.788], [8.168, 5.975, 8.84], [4.706, 8.827, 1.172], [1.067, 6.562, 1.839], [6.776, 0.555, 3.164], [1.386, 4.88, 10.306], [0.326, 4.199, 2.452], [10.139, 8.14, 5.273], [4.382, 6.122, 2.352], [2.923, 5.637, 7.933], [5.27, 8.301, 3.566], [3.673, 9.991, 8.615], [2.079, 8.102, 9.632], [9.824, 6.821, 0.113], [3.927, 0.881, 0.365], [7.258, 9.127, 1.515], [6.694, 9.144, 9.009], [1.604, 9.722, 4.865], [1.89, 9.051, 2.012], [8.35, 2.83, 2.722], [5.804, 6.746, 8.556], [7.013, 0.784, 0.099], [8.992, 9.063, 7.691], [4.815, 1.555, 8.094], [1.979, 1.794, 3.762], [0.078, 3.488, 4.767], [10.068, 1.179, 6.952], [2.913, 7.585, 3.781], [4.977, 10.361, 5.671], [7.477, 2.751, 5.645], [2.524, 1.344, 6.675], [1.224, 9.51, 7.586], [3.07, 3.695, 1.476], [9.189, 4.282, 0.467], [6.438, 3.423, 0.381], [4.317, 5.774, 5.151], [2.327, 5.02, 3.469], [5.235, 4.482, 7.501], [0.413, 6.059, 7.83], [7.71, 6.417, 6.163], [7.701, 8.966, 4.536], [10.164, 6.043, 3.833], [4.557, 2.335, 5.091], [9.881, 8.475, 2.537], [5.958, 8.314, 6.563], [3.281, 7.979, 7.124], [5.065, 2.196, 2.249], [4.42, 4.89, 10.173], [10.128, 3.549, 8.034], [1.048, 1.721, 1.402], [7.394, 0.703, 7.742], [1.495, 1.02, 9.42], [9.795, 0.458, 4.253], [9.361, 0.882, 1.61], [1.353, 5.886, 5.445], [6.078, 4.346, 3.305], [10.147, 9.702, 10.358], [1.949, 3.795, 6.716]], "Si": [[2.523, 8.842, 8.257], [1.582, 5.395, 6.965], [3.577, 6.09, 3.778], [0.757, 4.838, 4.189]]}}, "run_times": ["melt and quench on the learned potential PET-MAD-S 1.6 (with VASP's single points, to correct its pressure), 6 runs (96 to 102 atoms): 7,117 to 7,586 s each on 4 vCPUs (AMD EPYC).", "r²SCAN+rVV10 relaxation in VASP, 6 runs (96 to 102 atoms): 262 to 617 s each on 16 vCPUs (AMD EPYC, Intel Xeon).", "r²SCAN response to a field in VASP, 4 runs (96 to 102 atoms): 1,375 to 2,341 s each on 16 vCPUs (AMD EPYC).", "r²SCAN+rVV10 force constants in VASP, 4 runs (96 to 102 atoms): 711 to 1,294 s each on 16 vCPUs (AMD EPYC).", "r²SCAN+rVV10 elastic constants in VASP, 6 runs (96 to 102 atoms): 1,324 to 2,202 s each on 16 vCPUs (AMD EPYC, Intel Xeon).", "HSE06 levels in VASP, 4 runs (96 to 102 atoms): 158 to 282 s each on 16 vCPUs (AMD EPYC).", "r²SCAN optical spectrum in VASP, 4 runs (96 to 102 atoms): 450 to 1,132 s each on 16 vCPUs (AMD EPYC, Intel Xeon)."]}